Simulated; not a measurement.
{"step": "Si• + H₂ → Si–H + H", "site": "a dangling bond on Si, backed by three Si", "place": "0.9 Å into the Si from interface 1, the upper (001) face of Si under Al₂O₃", "stack": "Al₂O₃ on Si(001)", "series": ["a molecule that passivates one dangling bond and frees an H atom (at H108, a dangling bond on Si, backed by three Si) in a stack of Al₂O₃ on Si(001), by the molecule", "the step X• + H₂ → X–H + H (X is the site's own atom), at the dangling bonds in a stack of Al₂O₃ on Si(001)"], "model": "The clean cell has 255 atoms and is 10.9 × 10.9 Å in the plane. It repeats 17 Å of Si and 15 Å of amorphous Al₂O₃, with no vacuum. The cell is a periodic stack of 17 Å of Si(001), at its own r²SCAN lattice in the plane, and 15 Å of amorphous Al₂O₃, of about 3.2 g/cm³. The channel's two faces have 24 Si–O and 4 Si–H bonds, and 2 Si–Si between their own atoms. The film has just enough oxygen to close every shell. The learned potentials NEP89 and PET-MAD melted the film and cooled it over about 110 ps, with restraints that kept the faces' chosen bonds, the layers and a small dipole, and kept it from crystallising. It was chosen from several such quenches for a clean gap and a weak field in the channel, in r²SCAN. r²SCAN made and undid 12 defects in it, to let it settle, and relaxed its atoms and its period. A real interface has many local structures, and this is only one model. The disorder of so small a cell leaves a built-in field of about 0.7 V/nm in the film, in HSE06, which shifts its levels with depth.", "method": "Plane-wave PAW DFT in our DFT code, with waves that fade out about a cutoff of 510 eV and end at 561, the one k-point (¼, ¼, ¼) and 0.01 eV of Gaussian smearing. A model of springs sketched routes for this step, with its possible partners and the sides from which they meet. PET-MAD and another learned potential followed those, and proposed 2 routes. The meta-GGA r²SCAN took a single point at each one's top, and relaxed the ends of each, with all atoms free in a fixed lattice. It ran a climbing-image nudged elastic band of five inner images on 1 of them. The screened hybrid HSE06 then relaxed that route's ends and band again. The values in the double range-separated hybrid HISS and the long-range corrected hybrid LC-ωPBE are single points on HSE06's structures. The values in r²SCAN+rVV10 and the GGA RPBE are single points on r²SCAN's structures. The periodic images of each stage's fitted dipole are removed by this study's own model of layered dielectrics. Every functional's start, top and end were solved with a search for lower electronic states. This is one step at one site of one model, and another mechanism can be lower. The energies have no vibrations, tunnelling or temperature.", "known_errors": "Against 10 measured activation energies of H₂'s reaction with dangling bonds and of the H's loss, with zero-point terms, HSE06 was 0.35 eV off on average (16% of their size). That missed our marks, but beat predicting no change between like cases. The others' mean misses were: HISS 0.36 eV (17%), r²SCAN 0.39 eV (18%). At the Si and Ge of a channel, its barriers counted from H₂ in the gas were on average 0.33 eV too low (21%), and its energies to free an H atom 0.48 eV too high (18%). Some of the measured barriers count from H₂ dissolved in the oxide, which could move that first error by 0.1 eV (6%) either way. Those are all in Si, SiGe, SiC or SiO₂, and no other material's, passivant's or step's energy was checked. In 162 cases drawn at random, a wider search from another seed found a top over 0.1 eV lower in r²SCAN for 11, by up to 1.05 eV (65% of its barrier). In 124 cases, VASP's r²SCAN barrier on the same structures differed by 0.01 eV on average (0.9%). A site alone was relaxed once from the clean stack's structure, with no search for lower forms. ", "notes": ["In HSE06 and r²SCAN the step between the relaxed ends differs from its name, as Si97–Si98 also breaks.", "In HSE06 and r²SCAN the H that is given off ends bonded to Si97, and not as a free atom."], "conventions": "The reaction energy is the end's less the start's. Each is this route's own local minimum, with the reactants or the products side by side, and their lowest form can lie well under it. Atoms keep their numbers in the clean stack, but for added ones and the site's own H, which follow those, and z runs across the layers. Each near atom is given in one periodic image, so a bond may cross the cell's edge. An IAO charge is an atom's charge in our DFT code's intrinsic atomic orbitals.", "bonds_in_HSE06": {"broken": ["Si97–Si98", "H256–H257"], "formed": ["Si97–H256", "Si97–H257", "Al127–H256"]}, "barrier_eV": {"HSE06": 0.94, "HISS": 1.04, "LC-ωPBE": 1.05, "r²SCAN": 0.94, "r²SCAN+rVV10": 0.95, "RPBE": 0.92}, "reverse_barrier_eV": {"HSE06": 1.46, "HISS": 1.7, "LC-ωPBE": 1.76, "r²SCAN": 1.52, "r²SCAN+rVV10": 1.53, "RPBE": 1.32}, "reaction_energy_eV": {"HSE06": -0.51, "HISS": -0.66, "LC-ωPBE": -0.7, "r²SCAN": -0.58, "r²SCAN+rVV10": -0.59, "RPBE": -0.4}, "eV over the neutral dangling bond alone and H₂ in the gas": {"start": {"HSE06": 0.39, "HISS": 0.34, "LC-ωPBE": 0.36, "r²SCAN": 0.33, "r²SCAN+rVV10": 0.22, "RPBE": 0.68}, "top": {"HSE06": 1.33, "HISS": 1.39, "LC-ωPBE": 1.41, "r²SCAN": 1.27, "r²SCAN+rVV10": 1.17, "RPBE": 1.6}, "end": {"HSE06": -0.12, "HISS": -0.32, "LC-ωPBE": -0.35, "r²SCAN": -0.25, "r²SCAN+rVV10": -0.36, "RPBE": 0.28}}, "eV over the neutral passivated site alone and a free H atom": {"start": {"HSE06": -0.99, "HISS": -0.94, "LC-ωPBE": -0.86, "r²SCAN": -1.18, "r²SCAN+rVV10": -1.26, "RPBE": -1.01}, "top": {"HSE06": -0.05, "HISS": 0.1, "LC-ωPBE": 0.2, "r²SCAN": -0.24, "r²SCAN+rVV10": -0.31, "RPBE": -0.09}, "end": {"HSE06": -1.5, "HISS": -1.6, "LC-ωPBE": -1.56, "r²SCAN": -1.76, "r²SCAN+rVV10": -1.84, "RPBE": -1.41}}, "reaction_energy_between_the_separated_parts_eV": {"HSE06": 1.38, "HISS": 1.28, "LC-ωPBE": 1.22, "r²SCAN": 1.51, "r²SCAN+rVV10": 1.48, "RPBE": 1.69}, "agreement_of_the_functionals": {"spread_of_the_barrier": "0.13 eV, or 14% of HSE06's barrier", "all_give_the_reaction_energy_one_sign": true}, "paths": {"HSE06": {"distance_along_it_angstrom": [0.0, 1.1, 1.97, 3.0, 3.84, 4.74, 5.57], "uncorrected_energy_eV": [0.0, 0.07, 0.14, 0.94, 0.02, -0.33, -0.51], "lengths_angstrom": {"Si97–Si98": [2.36, 2.35, 2.34, 2.52, 3.07, 3.94, 4.21], "Si97–H256": [2.77, 2.49, 2.32, 1.55, 1.47, 1.47, 1.48], "Si97–H257": [3.23, 2.69, 2.42, 1.69, 1.49, 1.47, 1.47], "Al127–H256": [3.36, 3.09, 2.84, 2.22, 1.86, 1.91, 1.91], "H256–H257": [0.75, 0.75, 0.75, 1.17, 2.06, 2.34, 2.42]}}, "r²SCAN": {"distance_along_it_angstrom": [0.0, 0.45, 1.96, 3.03, 4.02, 4.46, 5.76], "uncorrected_energy_eV": [0.0, 0.02, 0.15, 0.94, -0.13, -0.25, -0.58], "lengths_angstrom": {"Si97–Si98": [2.37, 2.36, 2.35, 2.53, 3.24, 3.71, 4.23], "Si97–H256": [2.79, 2.67, 2.32, 1.56, 1.47, 1.47, 1.48], "Si97–H257": [3.28, 3.03, 2.49, 1.69, 1.48, 1.48, 1.47], "Al127–H256": [3.38, 3.26, 2.85, 2.23, 1.86, 1.93, 1.9], "H256–H257": [0.75, 0.75, 0.75, 1.16, 2.16, 2.3, 2.42]}}}, "hydrogen's_vibrations_in_r²SCAN": {"moving_atoms_with_all_others_held": ["H256", "H257"], "harmonic_modes_per_cm": {"start": [292, 346, 430, 460, 599, 4309], "top": ["1225i", 424, 476, 613, 1230, 1886], "end": [452, 614, 661, 946, 2272, 2292], "H₂ in the gas": [4437]}, "zero_point_energy_to_add_eV": {"barrier": {"H": -0.112, "D": -0.079}, "top_over_H₂_in_the_gas": {"H": 0.01, "D": 0.01}, "reverse_barrier": {"H": -0.162, "D": -0.114}, "reaction_energy": {"H": 0.05, "D": 0.035}}}, "rates": {"about": "Estimates as (kT/h) exp(−barrier/kT), with any zero-point term above, and with no entropy or tunnelling. They are for atoms that already lie as at that end, so the supply of a reactant isn't in them. A barrier under 0.15 eV has none, nor has a path with no top between its ends, or an end that is held or that lies over a dip. The isotope ratio is from the harmonic partition functions of the modes above. An error of 0.1 eV is a factor of 18 at 125 °C, and of 6 at 400 °C.", "forward at 125 °C": {"log10_per_second": {"HSE06": 2.4, "HISS": 1.2, "LC-ωPBE": 1.0, "r²SCAN": 2.4, "r²SCAN+rVV10": 2.3, "RPBE": 2.7}, "spread_in_decades": 1.7, "rate_over_that_with_D_for_every_moving_H": 3.8}, "forward at 400 °C": {"log10_per_second": {"HSE06": 6.9, "HISS": 6.2, "LC-ωPBE": 6.1, "r²SCAN": 6.9, "r²SCAN+rVV10": 6.9, "RPBE": 7.1}, "spread_in_decades": 1.0, "rate_over_that_with_D_for_every_moving_H": 2.6}, "reverse at 125 °C": {"log10_per_second": {"HSE06": -3.5, "HISS": -6.5, "LC-ωPBE": -7.3, "r²SCAN": -4.3, "r²SCAN+rVV10": -4.4, "RPBE": -1.7}, "spread_in_decades": 5.6, "rate_over_that_with_D_for_every_moving_H": 3.9}, "reverse at 400 °C": {"log10_per_second": {"HSE06": 3.4, "HISS": 1.6, "LC-ωPBE": 1.2, "r²SCAN": 3.0, "r²SCAN+rVV10": 2.9, "RPBE": 4.5}, "spread_in_decades": 3.3, "rate_over_that_with_D_for_every_moving_H": 2.3}}, "electrons_in_HSE06": {"gap of Si, eV": 1.13, "start": {"iao_charges": {"H256": 0.03, "H257": -0.02, "Si97": -0.03}, "hirshfeld_spins": {"Si97": 0.46}, "localised orbitals over the valence edge of Si": [{"eV": -0.29, "spin": "up", "filling": 1.0, "largest_shares": {"Si97": 0.27}}, {"eV": 1.05, "spin": "down", "filling": 0.0, "largest_shares": {"Si97": 0.31, "Si98": 0.06}}]}, "top": {"iao_charges": {"H256": 0.06, "H257": 0.0, "Si97": 0.04}, "hirshfeld_spins": {"H257": 0.21, "Si98": 0.18, "Si97": 0.15, "H256": 0.06}, "localised orbitals over the valence edge of Si": [{"eV": 0.12, "spin": "up", "filling": 1.0, "largest_shares": {"Si98": 0.19, "H257": 0.18, "Si97": 0.09, "H256": 0.09}}, {"eV": 1.33, "spin": "down", "filling": 0.0, "largest_shares": {"Si98": 0.12, "H257": 0.1, "Si97": 0.07, "H256": 0.05}}]}, "end": {"iao_charges": {"H256": -0.14, "H257": -0.06, "Si97": 0.3}, "hirshfeld_spins": {"Si98": 0.52}}}, "ends_in_HSE06": {"start": [{"atom": "H256", "bonds_angstrom": {"H257": 0.747}}, {"atom": "H257", "bonds_angstrom": {"H256": 0.747}}, {"atom": "Si97", "bonds_angstrom": {"Si91": 2.301, "Si94": 2.309, "Si98": 2.362}, "bond_angles_degrees": [107.4, 110.3, 121.2]}], "end": [{"atom": "H256", "bonds_angstrom": {"Si97": 1.478, "Al127": 1.911}, "bond_angles_degrees": [134.9]}, {"atom": "H257", "bonds_angstrom": {"Si97": 1.469}}, {"atom": "Si97", "bonds_angstrom": {"H257": 1.469, "H256": 1.478, "Si91": 2.307, "Si94": 2.321}, "bond_angles_degrees": [100.7, 104.8, 110.1, 110.7, 111.3, 118.5]}]}, "near_atoms_in_HSE06_angstrom": {"start": {"H257": [0.26, -1.63, 0.4], "H256": [0.79, -1.14, 0.59], "Si97": [1.19, 1.22, -0.79], "O115": [-1.89, -1.54, 1.26], "Si91": [2.09, -0.63, -1.81], "Si94": [-0.74, 2.21, -1.58], "O216": [2.03, -0.19, 2.08], "O245": [-1.5, 1.2, 2.43], "Si104": [-2.36, -2.21, -0.12], "Al249": [-1.66, -0.65, 2.78], "Al127": [2.24, 1.51, 2.08], "Si86": [-2.1, 0.73, -2.87], "Si83": [0.61, -2.01, -2.99], "Si96": [-0.68, -3.34, -1.46], "O139": [-0.13, -0.66, 3.64], "O205": [0.94, 2.67, 2.45], "Al214": [1.45, -1.47, 3.17], "O105": [2.26, -3.32, -0.06], "Si100": [3.33, -2.17, -0.58], "Si98": [2.82, 2.92, -0.59], "O109": [2.85, 3.03, 1.07], "O213": [0.4, -3.07, 2.93], "Si99": [1.15, -4.48, -0.42], "Si82": [3.49, 0.71, -3.11], "Si81": [0.59, 3.5, -3.07], "Al153": [1.68, 4.26, 2.07], "O230": [3.51, 1.66, 3.32]}, "top, those over 0.1 Å from the start": {"H257": [0.0, 0.0, 0.0], "H256": [0.71, 0.62, 0.7], "Si97": [1.04, 1.12, -0.74], "O115": [-1.76, -1.55, 1.24]}, "end, those over 0.1 Å from the start": {"H257": [-0.2, -0.21, 0.36], "H256": [1.49, 1.53, 0.26], "Si97": [0.61, 0.64, -0.53], "O105": [2.19, -3.24, 0.0], "Si98": [3.54, 3.65, -0.37], "O109": [2.79, 3.06, 0.99], "Si82": [3.45, 0.77, -3.03]}}, "other_routes_in_r²SCAN": ["Its end relaxed to quite another structure."], "run_times": ["r²SCAN relaxation in our DFT code (255 atoms): 63 s on 16 vCPUs (AMD EPYC).", "r²SCAN single point with a search for lower states in our DFT code, 5 runs (254 to 256 atoms): 123 to 322 s each on 16 vCPUs (AMD EPYC, Intel Xeon).", "sketches of the reaction's routes from a model of springs: 4 s on 2 vCPUs (AMD EPYC).", "searches for saddles and their ends with a learned potential, and not DFT (256 atoms): 29 s on one shared H100.", "r²SCAN single point in our DFT code, 2 runs (256 atoms): 63 to 125 s each on 16 vCPUs (AMD EPYC, Intel Xeon).", "r²SCAN relaxation of a reaction's end in our DFT code, 5 runs (254 to 256 atoms): 95 to 586 s each on 16 vCPUs (AMD EPYC, Intel Xeon).", "search of the reaction's routes with the learned potential PET-MAD (256 atoms): 923 s on 16 vCPUs (AMD EPYC).", "r²SCAN elastic band in our DFT code (256 atoms): 2,035 s on 16 vCPUs (Intel Xeon).", "HSE06 relaxation in our DFT code (255 atoms): 289 s on 16 vCPUs (AMD EPYC).", "HSE06 single point with a search for lower states in our DFT code (255 atoms): 433 s on 32 vCPUs (AMD EPYC).", "HSE06 relaxation of a reaction's end in our DFT code, 3 runs (254 to 256 atoms): 17 to 23 s each on one H200.", "HSE06 elastic band in our DFT code (256 atoms): 179 s on one H200.", "HSE06 single point with a search for lower states in our DFT code, 4 runs (254 to 256 atoms): 28 to 44 s each on one H200.", "HISS single point with a search for lower states in our DFT code, 4 runs (254 to 256 atoms): 44 to 55 s each on one H200.", "HISS single point with a search for lower states in our DFT code (255 atoms): 512 s on 32 vCPUs (AMD EPYC).", "RPBE single point with a search for lower states in our DFT code, 5 runs (254 to 256 atoms): 116 to 220 s each on 16 vCPUs (AMD EPYC, Intel Xeon).", "r²SCAN+rVV10 single point with a search for lower states in our DFT code, 5 runs (254 to 256 atoms): 145 to 464 s each on 16 vCPUs (AMD EPYC, Intel Xeon).", "LC-ωPBE single point with a search for lower states in our DFT code, 5 runs (254 to 256 atoms): 66 to 98 s each on one H200.", "r²SCAN displacements of hydrogen in our DFT code, 3 runs (256 atoms): 393 to 684 s each on 16 vCPUs (AMD EPYC, Intel Xeon)."]}